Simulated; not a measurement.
{"formula": "CsLi2OsCl8", "space_group": "P-1", "property": "magnetic ground state among collinear orders", "method": {"name": "r²SCAN+rVV10", "program": "dft", "known_error": "On insulators without a U in our tests, it told rightly whether a magnet has a net moment or is an antiferromagnet in 124 of 135, missed measured ordered moments by 0.4 μB on average, and gave an order to 9 of 22 that really have none. Its competing phases and elements may have used any of our builds. Put on one zero, their energies agreed within 0.13 meV per atom in nine of ten, but about one magnetic run in fifty ended in another state."}, "notes": ["The moments are spins alone, and a site's is that within a sphere whose radius is about 0.4 of its atom's shortest bond. That holds only a third to three quarters of a 4d or 5d ion's spin.", "A label such as Cl1 counts that element's sites, in the structure's order.", "The values with spin–orbit coupling rest on a further run, with no atom moved and the spins started along c. All the others leave it out.", "Without a U, the gap in r²SCAN+rVV10 of a compound with moments on an open d shell can be several times too narrow.", "With spin–orbit coupling a gap in r²SCAN+rVV10 is usually too narrow, so it needn't be nearer the real one than the gap without.", "The magnetic orders were compared without spin–orbit coupling, which is strong on Os, and can change which is lowest."], "caution": "Some of these results are doubtful; see the notes after them.", "structure": {"cell": {"a": 6.18, "b": 6.476, "c": 7.909, "alpha": 75.5, "beta": 85.01, "gamma": 84.12}, "sites": [["Cs", "1a", 0, 0, 0], ["Li", "2i", 0.4679, 0.4731, 0.8326], ["Os", "1g", 0, 0.5, 0.5], ["Cl", "2i", 0.0771, 0.5415, 0.7717], ["Cl", "2i", 0.2105, 0.1825, 0.5447], ["Cl", "2i", 0.2978, 0.6868, 0.3728], ["Cl", "2i", 0.4685, 0.2237, 0.0958]], "relaxed_in": "r²SCAN+rVV10", "starting_structure": "a calculated one from the Alexandria database"}, "values": {"magnetic_order": "antiferromagnetic", "kind_of_order_is_decided_in_this_method": true, "net_moment_μB_per_formula_unit": 0.0, "site_moments_μB": {"Os": [1.57, -1.57], "Cl1": [0.07, -0.07], "Cl2": [0.15, -0.15], "Cl3": [0.07, -0.07]}, "with_spin_orbit": {"sizes_of_spin_moments_μB": {"Os": 1.51}}, "without_it_on_the_same_k_points": {"sizes_of_spin_moments_μB": {"Os": 1.57}}, "list_of_orders": [{"order": "the ground state's order (spins opposed in all of the Os–Os pairs at 6.18 Å, all at 6.48 Å and none at 7.91 Å)", "energy_meV_per_magnetic_atom": -14.8}, {"order": "spins opposed in all of the Os–Os pairs at 6.18 Å, all at 6.48 Å and all at 7.91 Å", "energy_meV_per_magnetic_atom": -14.0}, {"order": "spins opposed in all of the Os–Os pairs at 6.18 Å, none at 6.48 Å and none at 7.91 Å", "energy_meV_per_magnetic_atom": -9.6}, {"order": "spins opposed in all of the Os–Os pairs at 6.18 Å, none at 6.48 Å and all at 7.91 Å", "energy_meV_per_magnetic_atom": -9.0}, {"order": "parallel spins", "energy_meV_per_magnetic_atom": 0}]}, "ground_state": {"method": "r²SCAN+rVV10", "program": "dft", "energy_above_hull_meV_per_atom": 81}, "notes_on_the_results": {"notes": ["By their coarse meshes of k-points, the list's energies can be several meV off.", "Spins are opposed in all of the Os–Os pairs at 6.18 Å and in all at 6.48 Å. The spins form alternating (110) layers, 4.6 Å apart. With its spins parallel, the net moment is 3.00 μB per formula unit, which counts the spin outside the spheres too.", "This is the lowest state found from 13 collinear starts. The list's distances and energies, per Os, are from rougher runs with fewer k-points, on the structure relaxed from parallel spins. With the full k-points, and relaxed only where that promised a gain, this state lies 14.8 meV per Os below parallel spins. Relaxing this order promised next to no gain, so its structure is the one to which the parallel start relaxed. The list leaves out further states, from −5.8 up."]}}